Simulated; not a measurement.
{"formula": "Be2(AsO4)(OH)·2H2O", "space_group": "P2_1/c", "property": "effective masses", "method": {"name": "r²SCAN+rVV10 without spin–orbit coupling or phonons, as the bare bands' conductivity masses, averaged over each edge's carriers at 300 K", "program": "The DFT code and BoltzTraP2 26.3.1", "known_error": "We have no test on bands as narrow as its holes', whose masses depend strongly on the functional, and whose real carriers often hop as small polarons, while in our tests the electrons' masses of 12 semiconductors were 8% off HSE06's."}, "notes": ["The layers lie in the bc plane.", "A carrier's mass is the harmonic mean over directions.", "The distance to the next band is the least at one k-point, among the states within 0.1 eV of the edge.", "Coordinates of k are in the reciprocal axes of the conventional cell.", "The remaining notes are on the crystal's structure and ground state.", "The gap in r²SCAN+rVV10 is typically 20 to 30% too narrow, by our tests."], "structure": {"cell": {"a": 6.441, "b": 11.032, "c": 9.048, "beta": 117.18}, "sites": [["Be", "4e", 0.0806, 0.1949, 0.0515], ["Be", "4e", 0.3195, 0.0774, 0.6257], ["H", "4e", 0.2059, 0.0189, 0.9858], ["H", "4e", 0.2177, 0.1891, 0.7785], ["H", "4e", 0.3008, 0.6585, 0.759], ["H", "4e", 0.3186, 0.5422, 0.8691], ["H", "4e", 0.4258, 0.0854, 0.1246], ["As", "4e", 0.0771, 0.6153, 0.2057], ["O", "4e", 0.0793, 0.7425, 0.6387], ["O", "4e", 0.086, 0.6171, 0.3945], ["O", "4e", 0.1693, 0.0456, 0.4292], ["O", "4e", 0.222, 0.1969, 0.6738], ["O", "4e", 0.2683, 0.1001, 0.0307], ["O", "4e", 0.319, 0.5403, 0.2326], ["O", "4e", 0.4114, 0.5993, 0.8383]], "relaxed_in": "r²SCAN+rVV10", "starting_structure": "a measured one from the Crystallography Open Database"}, "values": {"electron_mass_mₑ": 0.58, "electron_masses_by_direction_mₑ": {"at 4° from the normal to the ab plane": 0.56, "at 4° from a": 0.59, "along b": 0.6}, "electron_mass_within_layers_mₑ": 0.58, "electron_density_of_states_mass_mₑ": 0.57, "effective_density_of_conduction_states_at_300_K_per_cm3": 1.1e+19, "conduction_bottom_at": "Γ", "distance_to_the_next_conduction_band_eV": 0.89, "hole_mass_mₑ": 9.4, "hole_masses_by_direction_mₑ": {"at 4° from c": 6.7, "along b": 9.8, "at 4° from the normal to the bc plane": 15}, "hole_mass_within_layers_mₑ": 8.0, "hole_density_of_states_mass_mₑ": 11, "effective_density_of_valence_states_at_300_K_per_cm3": 8.6e+20, "valence_top_at": "near k = (0.05, 0, −0.45)", "distance_to_the_next_valence_band_eV": 0.0}, "ground_state": {"method": "r²SCAN+rVV10", "program": "dft", "energy_above_hull_meV_per_atom": 0, "magnetic_order": "none"}, "run_times": {"this_property": ["r²SCAN+rVV10 single point with band energies, 6 runs (60 atoms, 20 k-points): from 11 s (bands at 1 k-point) to 67 s (bands at 320 k-points) on 16 vCPUs (AMD EPYC), summing to 4.0 min.", "BoltzTraP2, band interpolation and Boltzmann transport (60 atoms, 12 bands, 473 irreducible k-points): 5 s on 4 vCPUs (Intel Xeon).", "Together these used 65 vCPU-minutes."]}}